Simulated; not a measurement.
{"formula": "FeP2O6", "space_group": "C2/c", "property": "altermagnetism and spin splitting", "method": {"name": "r²SCAN+U (U = 2.5 eV on Fe)", "program": "dft", "known_error": "Its classing of a given order agreed with a second analysis for all 137 antiferromagnets in our tests, so it is as sure as the calculated order and structure."}, "notes": ["The remaining notes are on the crystal's structure and ground state.", "In our tests on oxides, the gap in r²SCAN with a U missed measured ones by 0.5 eV on average, and was about as often too wide as too narrow.", "r²SCAN+U can choose the wrong magnetic order, or give one to a crystal that really has none."], "values": {"is_altermagnet": false, "largest_spin_moment_within_a_sphere_μB": 3.48, "best_other_order_less_best_altermagnet_meV_per_magnetic_atom": -1.6}, "structure": {"cell": {"a": 11.972, "b": 8.397, "c": 9.97, "beta": 118.84}, "sites": [["Fe", "4c", 0.25, 0.25, 0], ["Fe", "4e", 0, 0.5501, 0.25], ["P", "8f", 0.0108, 0.2352, 0.4779], ["P", "8f", 0.1942, 0.0056, 0.6974], ["O", "8f", 0.0371, 0.3744, 0.4083], ["O", "8f", 0.0452, 0.2591, 0.9166], ["O", "8f", 0.0777, 0.113, 0.1548], ["O", "8f", 0.1401, 0.1362, 0.5644], ["O", "8f", 0.2029, 0.4197, 0.8187], ["O", "8f", 0.2273, 0.077, 0.8471]], "relaxed_in": "r²SCAN+U (U = 2.5 eV on Fe)", "starting_structure": "a measured one from the Crystallography Open Database"}, "ground_state": {"method": "r²SCAN+U", "program": "dft", "energy_above_hull_meV_per_atom": 0, "magnetic_order": "antiferromagnetic"}, "notes_on_the_results": {"notes": ["In the calculated order, spins are parallel out to 3.29 Å, and opposed in all of the Fe2–Fe2 pairs at 5.06 Å and in all of the Fe1–Fe2 pairs at 5.36 Å. An element's sites are numbered as they come in the structure. The real crystal's pattern can be another.", "It isn't an altermagnet, since a translation takes one spin's atoms to the other's, which makes the two spins' bands the same at every k-point. Of the orders that were searched, the best altermagnet lies 1.6 meV per Fe higher. That compares the best order of each sort on the structure and k-points of the search's rougher runs, and so leaves out what each gains by relaxing."]}}